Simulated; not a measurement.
{"formula": "InGa4Sb5", "space_group": "R3m", "property": "Seebeck coefficient against doping and temperature", "of": {"carriers": "holes"}, "method": {"name": "Boltzmann equation at a constant relaxation time, on r²SCAN's bands with spin–orbit coupling and without rVV10", "program": "The DFT code and BoltzTraP2 26.3.1", "known_error": "In our tests on six undoped semimetals at 300 K, it had the wrong sign in four, and missed the measured coefficients by 9 to 177 μV/K. In later tests with the DFT code on ScAs and WSi₂, whose bands overlap by over 1 eV, it had the right signs, and missed their small coefficients by up to 7 μV/K. In our tests on 18 doped crystals with gaps under 1 eV in r²SCAN, it missed 76 measured coefficients by 24 μV/K in the median, and nine in ten by under 100."}, "notes": ["BoltzTraP2 interpolated the bands from 122 k-points that symmetry leaves distinct, and misses further points near the edges by about 12 meV.", "The undoped values hang on the gap, and the coefficient above all on the assumption that electrons and holes have the same relaxation time.", "Each mass is that of one parabolic band with as many holes and the same conductivity or Seebeck coefficient. Those are of the holes alone, and count the undoped crystal's own among them.", "The values without an axis are for grains of all orientations side by side.", "While one sign of carrier conducts, the coefficient depends on how the relaxation time changes with energy, and not on its length. The second set of values has scattering in proportion to the density of states, which in doped crystals missed measurements by more, nearly always falling short, and sometimes had the wrong sign.", "Doping only moves the Fermi level in the static crystal's bands, which is crude at 10²¹ per cm³. Phonon drag and polarons are left out, and whether the crystal can be so doped or so heated isn't calculated.", "The remaining notes are on the crystal's structure and ground state.", "With spin–orbit coupling a gap in r²SCAN+rVV10 is usually too narrow, so it needn't be nearer the real one than the gap without."], "caution": "Some of these results are doubtful; see the notes after them.", "structure": {"cell": {"a": 4.373, "c": 53.734}, "sites": [["In", "3a", 0, 0, 0], ["Ga", "3a", 0, 0, 0.1988], ["Ga", "3a", 0, 0, 0.4017], ["Ga", "3a", 0, 0, 0.5973], ["Ga", "3a", 0, 0, 0.8002], ["Sb", "3a", 0, 0, 0.0523], ["Sb", "3a", 0, 0, 0.248], ["Sb", "3a", 0, 0, 0.4509], ["Sb", "3a", 0, 0, 0.6463], ["Sb", "3a", 0, 0, 0.8495]], "relaxed_in": "r²SCAN+rVV10", "starting_structure": "a calculated one from the Materials Project"}, "values": {"seebeck_coefficient_microvolt_per_K": null}, "ground_state": {"method": "r²SCAN+rVV10", "program": "dft", "energy_above_hull_meV_per_atom": 15, "magnetic_order": "none"}, "notes_on_the_results": {"notes": ["The interpolation misses further points near the edges by about 12 meV, which is more than our check allows. So the figures are only a guide, and aren't counted as this crystal's values.", "The undoped crystal's own electrons and holes change the coefficient by 10 μV/K or more up to 10¹⁸ per cm³ at 300 K, up to 10¹⁹ at 600 K and up to 10²⁰ at 900 K, and the second set's often at heavier doping and lower temperature too. Those values, of which some even have their sign reversed, hang on the gap, and on giving electrons and holes the same relaxation time. r²SCAN usually makes a gap too narrow. HSE06 gives these bands a gap of 0.24 eV.", "The bands have next to no gap or overlap, against a gap of 0.13 eV without spin–orbit coupling. A narrow gap or an overlap can change much with the method, and these results with it.", "Within 0.3 eV of their top, the valence bands have maxima at a point near k = (0, 0, 0.38) (2 valleys) and at Γ (one valley, 0.14 eV lower). Here k is in the reciprocal axes of the conventional cell. Valleys with a barrier of under 15 meV between them count as one.", "A null Seebeck coefficient at one doping is where the Fermi level would lie over 0.5 eV beyond the gap, which wasn't calculated.", "The highest power factor is sought among the dopings of 10¹⁷ to 10²¹ per cm³ that give the coefficient the carriers' own sign, and leave the Fermi level within 0.5 eV of the gap. At 300, 600 and 900 K it is still rising at one of those limits. At 300, 600 and 900 K its coefficient is under 100 μV/K in size, so the carriers' own conduction of heat would leave a poor thermoelectric.", "The remaining notes are on the crystal's structure and ground state.", "In r²SCAN+rVV10, a gap as narrow as this crystal's is often half the real one, or less."]}, "run_times": {"this_property": ["r²SCAN single point, 2 runs (10 atoms): 9 s (49 k-points) and 15 s (169 k-points) on 4 vCPUs (AMD EPYC).", "r²SCAN single point with band energies, 3 runs (10 atoms, 100 k-points): from 15 s (bands at 3 k-points) to 29 s (bands at 55 k-points) on 4 vCPUs (AMD EPYC), summing to 62 s.", "r²SCAN+SOC single point with band energies, 4 runs (10 atoms, 100 k-points): from 22 s (bands at 21 k-points) to 44 s (bands at 75 k-points) on 16 vCPUs (AMD EPYC), summing to 1.9 min.", "BoltzTraP2, band interpolation and Boltzmann transport (10 atoms, 22 bands, 122 irreducible k-points): 13 s on 4 vCPUs (AMD EPYC).", "BoltzTraP2, band interpolation and search for valleys (10 atoms, 22 bands, 122 irreducible k-points): 11 s on 4 vCPUs (AMD EPYC).", "Together these used 38 vCPU-minutes."]}}